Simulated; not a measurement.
{"formula": "NdAuO3", "space_group": "Pbcm", "property": "band gap", "method": {"name": "HSE06, without phonons or spin–orbit coupling, but for the values that name the coupling", "program": "our DFT code", "known_error": "In our one test on a compound with trivalent Cu, Ag or Au, the mixed-valent AgO, HSE06's gap was a few tenths of an eV narrower than the measured one, though it often overstates other metals' gaps between d levels."}, "notes": ["If this gap lies between the filled and the empty d levels of Au, excitations within that shell can absorb light far below it.", "HSE06's band edges were sought on its k-mesh, at points where the ground state's bands lie at or near their edges, and where its own levels pointed to a narrower gap. So a place that symmetry doesn't fix is usually taken from those bands, and is only rough.", "Real 4f levels can lie within the gap, and absorb light below it.", "Coordinates of k are in the reciprocal axes of the conventional cell.", "The remaining notes are on the crystal's structure and ground state.", "Nd is calculated as trivalent, with its 4f electrons held in the core, so their moment and levels are left out. Its PAW file is pslibrary's, regenerated with an added f projector that was set by agreement with VASP.", "The ground state's values with spin–orbit coupling are our DFT code's without it, plus the changes that VASP finds in r²SCAN, since our DFT code can't add it with our PAW files that hold 4f electrons in the core."], "structure": {"cell": {"a": 3.974, "b": 12.92, "c": 5.653}, "sites": [["Nd", "4d", 0.2361, 0.0805, 0.25], ["Au", "4d", 0.4344, 0.8299, 0.25], ["O", "4c", 0.3167, 0.25, 0], ["O", "8e", 0.2441, 0.5783, 0.5045]], "relaxed_in": "r²SCAN", "starting_structure": "a calculated one from the Alexandria database"}, "values": {"band_gap_eV": 3.59, "gap_type": "direct", "valence_top_at": "near k = (0.01, 0, 0.37)", "conduction_bottom_at": "near k = (0.01, 0, 0.37)", "least_direct_gap_eV": 3.59, "band_gap_with_spin_orbit_eV": 3.53, "least_direct_gap_with_spin_orbit_eV": 3.53}, "ground_state": {"method": "r²SCAN", "program": "our DFT code", "energy_above_hull_meV_per_atom": 0, "band_gap_eV": 2.33, "band_gap_with_spin_orbit_eV": 2.27, "magnetic_order_without_4f_moments": "none"}, "notes_on_the_results": {"notes": ["The gap with spin–orbit coupling is HSE06's, less the 0.06 eV that the coupling takes from the gap in VASP's r²SCAN on this structure. That is only an estimate. The least direct gap with it is estimated in the same way. The coupling can't be added in our DFT code, since our PAW files with 4f electrons in the core are only scalar-relativistic.", "In hindsight, the test on AgO probably shows no error of HSE06's."]}, "run_times": {"this_property": ["Our DFT code, HSE06 single point with band energies (20 atoms, 32 k-points, bands at 9 k-points): 6.3 min on 16 vCPUs (Intel Xeon)."]}}